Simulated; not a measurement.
{"formula": "Rb3Fe2Cl8", "space_group": "C2/m", "property": "magnetic ground state among collinear orders", "method": {"name": "r²SCAN+U+rVV10 (U = 2.5 eV on Fe)", "program": "dft", "known_error": "On oxides and halides with a U in our tests, it told rightly whether a magnet has a net moment or is an antiferromagnet in 158 of 184, missed measured ordered moments by 0.3 μB on average, and gave an order to 10 of 11 that really have none. Its competing phases and elements may have used any of our builds. Put on one zero, their energies agreed within 0.13 meV per atom in nine of ten, but about one magnetic run in fifty ended in another state."}, "notes": ["The moments are spins alone, and a site's is that within a sphere whose radius is about 0.4 of its atom's shortest bond.", "A label such as Cl2 counts that element's sites, in the structure's order.", "With a U, an order of the d orbitals can distort a crystal far more than it really does."], "caution": "Some of these results are doubtful; see the notes after them.", "structure": {"cell": {"a": 12.283, "b": 7.041, "c": 9.761, "beta": 114.08}, "sites": [["Rb", "2a", 0, 0, 0], ["Rb", "4i", 0.2047, 0, 0.6143], ["Fe", "4i", 0.4075, 0, 0.2208], ["Cl", "4i", 0.2632, 0, 0.3068], ["Cl", "4i", 0.3237, 0, 0.9688], ["Cl", "8j", 0.0237, 0.2439, 0.3128]], "relaxed_in": "r²SCAN+U+rVV10 (U = 2.5 eV on Fe)", "starting_structure": "a calculated one from the Alexandria database"}, "values": {"magnetic_order": "antiferromagnetic", "kind_of_order_is_decided_in_this_method": false, "net_moment_μB_per_formula_unit": 0.0, "site_moments_μB": {"Fe": [3.72, -3.72], "Cl2": [0.09, -0.09], "Cl1": [0.09, -0.09], "Cl3": [0.09, -0.09]}, "list_of_orders": [{"order": "the ground state's order (spins opposed in none of the Fe–Fe pairs at 4.98 Å, none at 5.63 Å and half at 5.69 Å)", "energy_meV_per_magnetic_atom": -0.5}, {"order": "parallel spins", "energy_meV_per_magnetic_atom": 0}, {"order": "spins opposed in none of the Fe–Fe pairs at 4.98 Å, all at 5.63 Å and half at 5.69 Å", "energy_meV_per_magnetic_atom": 0.3}, {"order": "spins opposed in none of the Fe–Fe pairs at 4.98 Å, none at 5.63 Å and all at 5.69 Å", "energy_meV_per_magnetic_atom": 0.9}, {"order": "spins opposed in all of the Fe–Fe pairs at 4.98 Å, none at 5.63 Å and none at 5.69 Å", "energy_meV_per_magnetic_atom": 4.3}]}, "ground_state": {"method": "r²SCAN+U+rVV10", "program": "dft", "energy_above_hull_meV_per_atom": 41}, "notes_on_the_results": {"notes": ["By their coarse meshes of k-points, the list's energies can be several meV off.", "The crystal's relaxation began in space group R-3m with 13 atoms in the primitive cell, and didn't keep that symmetry.", "The magnetic order is undecided, since the lowest states are too close to rank with confidence. One of them has a net moment of 9.0 μB per formula unit, and the values are for another. Spins are parallel out to 5.63 Å, and opposed in half of the Fe–Fe pairs at 5.69 Å and in all at 7.04 Å. The spins form (1 −1 0) layers 1.1 to 4.9 Å apart, two up and two down.", "This is the lowest state found from 13 collinear starts. The list's distances and energies, per Fe, are from rougher runs with fewer k-points, on the structure relaxed from parallel spins. With the full k-points, and relaxed only where that promised a gain, this state lies 0.5 meV per Fe below parallel spins. Relaxing this order promised next to no gain, so its structure is the one to which the parallel start relaxed. The list leaves out further states, from +1.1 up.", "The electrons with a U may settle in several states, and this is the lowest that a search found in this cell. The orbitals with a U have less symmetry than the starting structure, and the atoms were free to follow. A run that starts from free atoms' orbitals, with high parallel spins, ends instead in another metallic state. That lies 31 meV per atom above the lowest state that a search of the orbitals finds, with both on a starting guess that a learned potential had relaxed and DFT hadn't.", "The ground state's Fermi level lies less than 0.1 eV above a gap of about 1.6 eV, with 2 electrons between them for every 26 atoms, and less than 0.1 eV below a gap of about 1.6 eV, with 2 holes between them for every 26 atoms.", "The crystal comes out as a metal with its U, which suits insulators: a U favours moments, and an order of charges or orbitals that would open a gap can be missed."]}}